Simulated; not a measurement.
{"formula": "CaAg4Sb2", "space_group": "R-3m", "property": "Mössbauer parameters", "of": {"nucleus": "121Sb"}, "method": {"name": "r²SCAN", "program": "dft", "known_error": "In our tests its isomer shifts missed 16 measured ones by 0.5 mm/s on average, and its quadrupole couplings missed 83 measured ones of various elements, three of them Sb's, by 10% in the median."}, "notes": ["The parameters are for atoms at rest. Velocities are for the γ ray of 37.13 keV. The coupling is eQVzz, for the ground level's tabulated quadrupole moment Q of −543 mb (Stone, IAEA, INDC(NDS)-0833, 2021).", "The isomer shift is against InSb, from the density at the nucleus by a straight line that is fitted to the measured shifts of 16 sites. In our tests that line put InSb itself at +0.47 mm/s, and not at zero. How well it ranks similar crystals hasn't been tested.", "Spin–orbit coupling is left out, which can move the gradients at and beside Sb. In our tests it moved some heavy elements' by next to nothing, and Bi's in Bi₂Se₃ by over half."], "values": {"sites": {"Sb": {"isomer_shift_mm_per_s": 0.69, "quadrupole_coupling_mm_per_s": -1.56, "Vzz_1e21_V_per_m2": 3.55, "asymmetry": 0, "Vzz_axis": "along c (towards a neighbouring Ag)"}}}, "structure": {"cell": {"a": 4.72, "c": 24.356}, "sites": [["Ca", "3a", 0, 0, 0], ["Ag", "6c", 0, 0, 0.1429], ["Ag", "6c", 0, 0, 0.4342], ["Sb", "6c", 0, 0, 0.2596]], "relaxed_in": "r²SCAN", "starting_structure": "a guess, made by putting other elements into another crystal's structure, and relaxing or resizing it with learned potentials"}, "ground_state": {"method": "r²SCAN", "program": "dft", "energy_above_hull_meV_per_atom": 22, "magnetic_order": "none"}, "notes_on_the_results": {"notes": ["By Löwdin's projections, Sb's valence shell holds 1.68 s and 4.17 p electrons, of which the p orbital along the axis of Vzz holds 1.37 electrons, and the two across it 1.40 each on average. These counts move charge from anions to cations, so they compare only between sites with like neighbours, and to about 0.03 electron. In our tests an imbalance of under 0.2 electron followed the gradient poorly. In a few test crystals an s electron was worth about −19 mm/s of shift, and a p electron +1."]}, "run_times": {"this_property": ["r²SCAN single point with electric field gradients (7 atoms, 2,916 k-points): 14 s on 16 vCPUs (AMD EPYC).", "r²SCAN single point with electric field gradients (7 atoms, 1,323 k-points): 23 s on 4 vCPUs (AMD EPYC).", "r²SCAN single point (7 atoms, 578 k-points): 21 s on 4 vCPUs (AMD EPYC).", "Together these used 6.7 vCPU-minutes."]}}